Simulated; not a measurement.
{"formula": "MgZnSe2", "space_group": "Pmn2_1", "property": "surface energy and band edges", "of": {"face": "(1 2 2)", "terminations": ["MgZnSe2, with MgZnSe2 at 2.04 Å beneath it as cut", "MgZnSe2, with MgZnSe2 at 2.04 Å beneath it as cut"]}, "method": {"name": "r²SCAN+rVV10 on a slab, with HSE06 for the band edges that are marked so", "program": "dft", "known_error": "In our tests on ten faces, ionisation energies were on average 0.4 eV off in HSE06 and 0.8 in r²SCAN, and up to 1.1 and 1.7 too low (MgO), and seven faces' affinities 0.3 and 0.4 eV off on average, and up to 0.9 and 1.2; the surface energy is untested."}, "notes": ["The cut breaks 4.2 Mg–Se (2.54 to 2.57 Å) and 4.2 Zn–Se (2.45 to 2.47 Å) bonds per nm², for the two new faces together.", "The slab's two sides end in the same planes, but their atoms may lie differently, so its energy and stress are their means, and any pair of numbers has one for each.", "The slab is bare and stoichiometric. A learned potential (PET-OMat) chose its cut and starting positions, from which r²SCAN+rVV10 relaxed it, with its middle held. A reconstruction may have been missed.", "The remaining notes are on the crystal's structure and ground state.", "The gap in r²SCAN+rVV10 is typically 20 to 30% too narrow, by our tests."], "structure": {"cell": {"a": 4.08, "b": 8.203, "c": 5.783}, "sites": [["Mg", "2a", 0, 0.1315, 0], ["Zn", "2a", 0, 0.6188, 0.004], ["Se", "2a", 0, 0.3832, 0.264], ["Se", "2a", 0, 0.8679, 0.2374]], "relaxed_in": "r²SCAN+rVV10", "starting_structure": "a calculated one from the Alexandria database", "slab": {"atoms": 64, "thickness_A": 16.4, "surface_cell": {"a": 10.0, "b": 10.04, "gamma": 109.5}}}, "values": {"mean_surface_energy_J_per_m2": 0.59, "ionisation_energy_eV": [6.15, 6.17], "electron_affinity_eV": [3.66, 3.69], "ionisation_energy_hse06_eV": [6.47, 6.5], "electron_affinity_hse06_eV": [3.49, 3.51], "mean_tensile_surface_stress_averaged_over_directions_N_per_m": 0.2, "outer_atoms_move_out_from_slab_middle_A": [{"Se": {"least": 0.07, "greatest": 0.23}, "Zn": -0.53, "Mg": -0.38}, {"Se": 0.15, "Zn": -0.52, "Mg": -0.34}]}, "ground_state": {"method": "r²SCAN+rVV10", "program": "dft", "energy_above_hull_meV_per_atom": 25, "magnetic_order": "none"}, "run_times": {"this_property": ["The learned potential PET-OMat, first guess at the structure, which DFT may not use (8 atoms): 8 s on 4 vCPUs (Intel Xeon).", "The learned potential PET-OMat, screening and relaxations of candidate slabs, 3 runs (at most 128 atoms): from 27 s (1 face) to 2.9 min (13 faces) on 16 vCPUs (Intel Xeon), summing to 4.0 min.", "r²SCAN+rVV10 relaxation in a fixed cell, 3 runs (cell with vacuum): from 31 s (24 atoms, 6 k-points, 4 steps) to 51 s (24 atoms, 12 k-points, 5 steps) on 4 vCPUs, summing to 1.9 min.", "r²SCAN+rVV10 relaxation in a fixed cell, 2 runs (cell with vacuum): 38 s (40 atoms, 6 k-points, 5 steps) and 54 s (64 atoms, 4 k-points, 4 steps) on 16 vCPUs (AMD EPYC).", "r²SCAN+rVV10 relaxation in a fixed cell (40 atoms, 4 k-points, cell with vacuum, 4 steps): 5 s on one H100 GPU.", "r²SCAN+rVV10 single point, 9 runs: from 6 s (8 atoms, 48 k-points) to 48 s (24 atoms, 20 k-points, cell with vacuum) on 4 vCPUs, summing to 3.6 min.", "r²SCAN+rVV10 single point, 4 runs (cell with vacuum): from 21 s (40 atoms, 4 k-points) to 38 s (64 atoms, 4 k-points) on 16 vCPUs (AMD EPYC), summing to 2.0 min.", "r²SCAN+rVV10 single point with band energies, 3 runs (cell with vacuum): from 48 s (24 atoms, 20 k-points, bands at 33 k-points) to 1.8 min (64 atoms, 4 k-points, bands at 14 k-points) on 16 vCPUs (AMD EPYC), summing to 3.7 min.", "r²SCAN+rVV10 single point with band energies, 2 runs (8 atoms, bands at 1 k-point): 7 s (32 k-points) and 8 s (64 k-points) on 4 vCPUs (Intel Xeon 6975P-C).", "HSE06 single point (8 atoms, 64 k-points): 21 s on 16 vCPUs (Intel Xeon).", "HSE06 single point, 3 runs (cell with vacuum): from 1.9 min (16 atoms, 9 k-points) to 23 min (40 atoms, 4 k-points) on 16 vCPUs (AMD EPYC), summing to 31 min.", "Together these used 12 vCPU-hours and 5 s of an H100.", "These runs were for 3 cuts of its faces together."]}}